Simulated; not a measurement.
{"formula": "Zr4PtSi", "space_group": "P4/mcc", "property": "magnetic moments under pressure", "method": {"name": "r²SCAN, from cells of slightly less and more volume with the shape and atoms relaxed, at 0 K", "program": "dft", "known_error": "In our tests of r²SCAN on three strongly magnetic metals, the net moment's fall with pressure was within 12% of the measured one in two of them, but three times too small in YFe₂, and in 29 crystals whose d ln m/d ln V was 1 or more, another meta-GGA found no magnetic order in half, and typically differed by a factor of two in the rest."}, "notes": ["The values leave out spin–orbit coupling."], "caution": "The crystal's structure or ground state is in some doubt; see the notes after the results.", "values": {"log_moment_slope_with_log_volume": null, "hydrostatic_bulk_modulus_GPa": 136}, "structure": {"cell": {"a": 6.638, "c": 5.429}, "sites": [["Zr", "8m", 0.1616, 0.343, 0], ["Pt", "2a", 0, 0, 0.25], ["Si", "2c", 0.5, 0.5, 0.25]], "relaxed_in": "r²SCAN", "starting_structure": "a calculated one from the Alexandria database"}, "ground_state": {"method": "r²SCAN", "program": "dft", "energy_above_hull_meV_per_atom": 33, "magnetic_order": "ferromagnetic", "kind_of_order_is_decided_in_this_method": false}, "notes_on_the_results": {"notes": ["With 2% less and more volume (steps of 0.02 in ln V), and the shape and atoms relaxed, in the same magnetic order, the pressure changes by +2.82 and −2.63 GPa, which is a bulk modulus of 136 GPa. Each 1% of volume changes a by 0.33% and c by 0.34%.", "The moments are lost when squeezed, so no slope is given. From the squeezed cell to the stretched one, the integral of the spin density's size is 0.023, 0.054 and 0.064 μB per atom.", "The remaining notes are on the crystal's structure and ground state.", "The magnetic order is undecided, since a rougher run with opposed spins, which are slight within the atomic spheres, ended near or below parallel spins and wasn't followed up. DFT often gives a metal weak moments that the real one lacks, so this one's may not be real.", "The moments vanish in a run with spin–orbit coupling, so the magnetic order that is given may exist only without it."]}, "run_times": {"this_property": ["r²SCAN relaxation in a fixed cell, 9 runs (12 atoms, 360 k-points, spin-polarised): from 22 s (1 step) to 47 s (3 steps) on 16 vCPUs (AMD EPYC), summing to 5.1 min."]}}